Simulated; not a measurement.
{"formula": "LaPb3", "space_group": "Pm-3m", "property": "plasma frequency and Fermi velocity", "method": {"name": "r²SCAN", "program": "The DFT code and BoltzTraP2 26.3.1", "known_error": "In our tests on 28 metals, its plasma frequencies missed the measured ones by 13% in the median and were mostly too high, most of all in the magnets Fe and FeSn, at 1.7 and 2.6 times the measured."}, "notes": ["BoltzTraP2 interpolated the bands from 408 irreducible k-points. The sums over the Fermi surface are at 300 K, without spin–orbit coupling. The plasma frequency is Drude's, unscreened. All electrons are taken to have one mean free path λ, which isn't calculated. Correlations that make electrons heavier are left out."], "caution": "The crystal's structure or ground state is in some doubt; see the notes after the results.", "values": {"plasma_frequency_eV": 6.44, "rms_fermi_velocity_1e5_m_per_s": 8.58, "resistivity_times_mean_free_path_1e-16_ohm_m2": 11.3}, "structure": {"cell": {"a": 4.948}, "sites": [["La", "1a", 0, 0, 0], ["Pb", "3c", 0, 0.5, 0.5]], "relaxed_in": "r²SCAN", "starting_structure": "a measured one from the Crystallography Open Database"}, "ground_state": {"method": "r²SCAN", "program": "dft", "energy_above_hull_meV_per_atom": 0, "magnetic_order": "none"}, "notes_on_the_results": {"notes": ["The remaining notes are on the crystal's structure and ground state.", "Spin–orbit coupling takes the ground state's density of states at the Fermi level from 0.74 to 0.94 per eV per atom. So large a change may come from a sharp peak, and is then unreliable."]}, "run_times": {"this_property": ["r²SCAN single point with band energies, 7 runs (4 atoms, 500 k-points): from 6 s (bands at 40 k-points) to 17 s (bands at 320 k-points) on 4 vCPUs (AMD EPYC), summing to 71 s.", "BoltzTraP2, band interpolation and Boltzmann transport, 4 runs (4 atoms, 4 bands): from 9 s (168 irreducible k-points) to 11 s (408 irreducible k-points) on 4 vCPUs (AMD EPYC), summing to 41 s.", "Together these used 7.5 vCPU-minutes."]}}